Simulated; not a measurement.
{"material": "amorphous SiO₂/largely crystalline HfO₂ with an oxide layer of 75% U and 25% Yb", "family": "dipole layers between amorphous silica and largely crystalline hafnia", "design": {"dopant": "U", "codopant": "Yb", "share": 25}, "added_cations_1e14_per_cm2": {"U": 5.44, "Yb": 1.81}, "method": "Learned potentials made this structure. NEP89 quenched the two films, and PET-MAD relaxed them, and then, with every mass set to 25 u, melted the middle of the stack at 5000 K, held it at 3200 K for 4.5 ps, cooled it to 1400 K in 9 ps and then to 100 K, and relaxed it. r²SCAN in VASP at 420 eV (PAW, Γ point, dipole correction) then relaxed it for up to 12 steps, towards 0.12 eV/Å. Atoms tagged 0 stayed where the potentials put them, and those tagged 2 moved as one body. A threshold shift is the vacuum step of a blank, which is the same stack with a layer of HfO₂, less this stack's. The learned potential is poor for open 4f shells, so it melted Lu in place of Yb, and only the DFT relaxation tells the two apart. There Yb is trivalent, with its 4f electrons held in the core, so their levels are left out of the gap. Our DFT code has no PAW file of Eu, Gd or Yb with 4f in the core, so VASP calculated these cells. The undoped ones are our DFT code's.", "check_against_measurements": "This method missed its check: for six elements, differences between mean shifts were 0.32 V off, where 0.25 was allowed and predicting no change gives 0.44. That supports a large change's direction, and not its size. The other quantities are unchecked. No measured shift was compared for U. No measured shift was compared for Yb.", "limits": "There is no silicon channel, gate metal or fixed charge, and the layer was put at the interface by hand. The potentials have no explicit long-range electrostatics. PET-MAD's energies favour large dipoles more than r²SCAN's do, so it probably exaggerates differences between layers. The slab's free faces can set its gap. The melt's height is fixed by an assumed volume for each oxide, which the added thickness mostly repeats.", "note": "This is one small glass. Its step scatters from glass to glass by 0.6 to 1.2 V, depending on the layer, so only the mean of many is a prediction. A state's shares are of its weight inside VASP's PAW spheres, and another division would give other shares.", "zero_of_the_shifts": "The blank only adds HfO₂ to HfO₂, which should shift nothing, yet its vacuum step lies 0.26 ± 0.05 V from that of the stack with no layer, for an unknown cause. So the zero of these shifts is unsure by about that much, and those from the blank were mostly more negative than the measured ones. This layer's mean shift is negative from the blank and positive from the stack with no layer, so the calculation doesn't show which way it moves a threshold.", "threshold_shift_of_all_cells_V": {"mean": -0.079, "standard_error": 0.065, "cells": 127, "mean_from_the_stack_with_no_layer": 0.186}, "r2SCAN": {"vacuum_step_hafnia_less_silica_eV": -0.875, "slab_gap_eV": 1.111, "highest_filled_state_shares": {"Si": 0.0, "O": 0.92, "Hf": 0.08, "U": 0.0, "Yb": 0.0}, "lowest_empty_state_shares": {"Si": 0.0, "O": 0.01, "Hf": 0.0, "U": 0.99, "Yb": 0.0}, "threshold_shift_V": -0.285, "largest_force_left_eV_per_angstrom": 0.919, "dopants": {"U": {"effective_coordination_number": 4.24, "oxygen_bond_angstrom": 2.002, "share_of_its_oxygens_on_Si": 0.31, "share_of_its_oxygens_on_Hf": 0.41}, "Yb": {"effective_coordination_number": 6.18, "oxygen_bond_angstrom": 2.27, "share_of_its_oxygens_on_Si": 0.0, "share_of_its_oxygens_on_Hf": 0.82}}, "Si_O_Si_bridges": 43, "oxygens_on_one_Si": 10, "O_O_bonds": 0}, "structure_from_the_learned_potentials": {"cell_angstrom": [10.5, 10.5, 30.0], "elements": "Si Si O O Si O Si O Si Si O O O O O O Si O O Si O O Si O O O O O Si O O O O Si O O Si Si O O Si O Si Si O O Si Si O O O O O O Si O O O O O O O Si O O Si O Si Si O O Si O O O O O O Hf O Hf O O O Hf O O O O O O O Hf O O Hf O O O Hf O Hf Hf Hf Hf O Hf O Hf Hf O Hf O O O O O Hf O O Hf Hf O O Hf Hf O O O O O O O O O Hf Hf O O O Hf O Hf Hf O O O U Yb U O O O O O O U O U O Yb O O O O O O U O O U O O", "tags": "01010000111000011101111001001111111001100001110001010110001110011110111022211112211121111122122211112122122121122121211221212111121112221121111211111111111111111111111111111", "positions_angstrom": [[4.026, 0.804, 6.025], [7.887, 3.949, 13.213], [7.85, 9.579, 5.179], [3.932, 5.079, 17.956], [6.425, 9.243, 5.937], [7.815, 1.216, 8.393], [9.622, 6.257, 5.854], [5.628, 2.714, 8.672], [4.98, 8.192, 10.428], [2.742, 2.519, 10.661], [2.08, 5.563, 11.522], [0.784, 2.546, 5.334], [5.471, 4.987, 5.385], [0.204, 5.222, 5.154], [9.85, 6.064, 7.473], [6.007, 7.733, 9.29], [6.95, 2.139, 9.387], [2.13, 9.88, 9.435], [6.724, 6.075, 7.446], [6.598, 6.285, 9.012], [10.175, 4.628, 9.66], [3.567, 3.794, 10.082], [8.651, 4.683, 10.227], [9.876, 7.841, 5.507], [8.093, 5.905, 5.345], [4.749, 9.791, 10.335], [2.8, 4.302, 5.273], [1.184, 4.244, 7.347], [9.101, 1.296, 13.586], [6.428, 1.349, 10.686], [1.568, 6.268, 9.014], [2.141, 1.906, 9.274], [7.146, 1.238, 18.54], [4.697, 4.016, 8.971], [5.615, 5.167, 9.609], [3.598, 0.368, 7.558], [8.024, 10.09, 8.302], [2.152, 6.776, 10.449], [8.042, 6.085, 9.693], [4.524, 2.376, 5.869], [1.084, 0.961, 5.637], [5.212, 10.276, 5.553], [9.383, 9.387, 5.749], [9.057, 9.876, 11.202], [8.269, 4.754, 11.815], [3.901, 1.567, 11.374], [1.238, 4.073, 5.735], [2.177, 0.593, 8.347], [4.113, 4.438, 7.526], [4.582, 3.52, 15.768], [6.049, 7.687, 5.538], [3.649, 7.32, 10.225], [2.629, 0.649, 5.157], [8.174, 9.622, 9.854], [5.698, 8.785, 13.182], [6.734, 9.429, 7.539], [9.28, 9.691, 7.354], [1.032, 0.646, 7.225], [7.935, 3.35, 9.724], [2.15, 10.216, 12.297], [1.315, 8.019, 11.056], [10.432, 10.447, 5.056], [4.257, 4.004, 5.969], [8.639, 0.573, 12.199], [9.149, 2.927, 13.349], [1.485, 9.629, 10.921], [0.024, 10.276, 10.716], [0.467, 5.274, 8.367], [5.167, 0.538, 11.299], [9.06, 8.487, 12.066], [2.381, 9.437, 15.59], [6.55, 6.152, 5.852], [5.518, 9.818, 24.132], [7.984, 8.399, 22.79], [2.968, 9.942, 24.246], [6.458, 7.864, 18.384], [9.681, 7.02, 15.204], [0.194, 1.25, 22.181], [10.447, 5.69, 16.53], [10.491, 9.97, 24.288], [9.82, 1.396, 23.936], [6.847, 6.662, 20.7], [0.19, 8.184, 22.15], [2.736, 5.91, 14.16], [9.587, 4.733, 23.803], [2.035, 1.266, 18.552], [4.376, 8.517, 14.015], [8.768, 4.84, 20.009], [6.528, 5.144, 18.51], [0.224, 4.87, 22.125], [3.079, 6.6, 24.173], [8.008, 4.547, 22.619], [0.648, 1.293, 19.897], [0.583, 3.058, 24.082], [8.453, 6.425, 24.263], [6.739, 10.004, 22.562], [4.115, 3.031, 19.782], [4.1, 0.943, 14.439], [5.384, 4.973, 22.109], [0.246, 4.674, 19.95], [5.548, 1.343, 22.327], [5.362, 8.34, 20.054], [4.223, 8.282, 23.684], [1.913, 3.054, 22.556], [5.424, 1.34, 19.686], [2.736, 8.309, 22.27], [1.624, 10.005, 22.639], [5.722, 10.344, 12.666], [4.275, 1.096, 23.936], [8.199, 6.511, 18.996], [1.52, 6.438, 20.454], [9.645, 8.074, 23.84], [0.393, 6.485, 24.144], [3.899, 7.815, 17.275], [2.813, 4.847, 22.329], [4.705, 1.49, 17.71], [5.8, 1.786, 24.944], [3.204, 7.575, 15.3], [6.669, 10.093, 20.506], [8.67, 3.005, 24.644], [6.949, 6.374, 22.746], [5.202, 4.678, 20.091], [8.058, 0.915, 23.215], [9.766, 2.645, 19.164], [4.342, 4.983, 23.838], [2.41, 6.525, 18.478], [10.082, 10.222, 19.049], [5.388, 8.381, 22.053], [1.824, 8.49, 18.614], [3.499, 3.06, 24.007], [1.417, 3.091, 20.59], [4.244, 6.683, 19.745], [6.599, 3.125, 20.111], [5.571, 6.812, 24.12], [2.753, 1.191, 22.415], [1.706, 6.509, 22.575], [7.982, 3.368, 18.61], [1.713, 6.675, 16.551], [6.031, 4.338, 24.624], [0.509, 4.432, 15.051], [0.34, 8.4, 19.954], [5.881, 10.061, 16.245], [5.333, 6.396, 17.368], [6.86, 2.852, 23.705], [7.065, 8.25, 13.952], [1.539, 2.901, 11.663], [7.864, 5.244, 14.221], [1.351, 4.589, 13.183], [3.05, 3.014, 17.679], [6.435, 1.283, 16.141], [0.132, 0.891, 14.034], [2.826, 3.33, 13.75], [8.765, 8.302, 19.942], [2.158, 1.72, 15.979], [8.496, 0.144, 16.772], [7.202, 2.945, 16.595], [2.258, 0.801, 14.252], [8.812, 4.954, 17.444], [4.732, 4.456, 14.158], [10.346, 6.583, 18.763], [3.019, 10.054, 17.664], [1.358, 4.609, 18.19], [5.714, 7.87, 11.834], [6.475, 3.235, 13.465], [4.922, 5.283, 12.613], [8.71, 7.999, 17.431], [4.36, 9.975, 19.434], [8.185, 9.648, 18.31], [1.425, 10.018, 20.677], [7.869, 1.031, 14.6], [8.683, 7.038, 13.473], [10.312, 6.021, 12.851], [5.059, 6.294, 15.456]]}, "structure_after_r2SCAN": {"cell_angstrom": [10.5, 10.5, 30.0], "elements": "Si Si O O Si O Si O Si Si O O O O O O Si O O Si O O Si O O O O O Si O O O O Si O O Si Si O O Si O Si Si O O Si Si O O O O O O Si O O O O O O O Si O O Si O Si Si O O Si O O O O O O Hf O Hf O O O Hf O O O O O O O Hf O O Hf O O O Hf O Hf Hf Hf Hf O Hf O Hf Hf O Hf O O O O O Hf O O Hf Hf O O Hf Hf O O O O O O O O O Hf Hf O O O Hf O Hf Hf O O O U Yb U O O O O O O U O U O Yb O O O O O O U O O U O O", "tags": "01010000111000011101111001001111111001100001110001010110001110011110111022211112211121111122122211112122122121122121211221212111121112221121111211111111111111111111111111111", "positions_angstrom": [[4.026, 0.804, 6.025], [7.841, 3.962, 13.222], [7.85, 9.579, 5.179], [4.084, 4.98, 17.83], [6.425, 9.243, 5.937], [7.815, 1.216, 8.393], [9.622, 6.257, 5.854], [5.628, 2.714, 8.672], [4.95, 8.214, 10.392], [2.739, 2.547, 10.649], [1.995, 5.605, 11.549], [0.784, 2.546, 5.334], [5.471, 4.987, 5.385], [0.204, 5.222, 5.154], [9.85, 6.064, 7.473], [5.927, 7.73, 9.231], [6.954, 2.152, 9.369], [2.147, 9.861, 9.414], [6.724, 6.075, 7.446], [6.58, 6.299, 9.002], [10.154, 4.658, 9.664], [3.566, 3.809, 10.067], [8.621, 4.697, 10.196], [9.876, 7.841, 5.507], [8.093, 5.905, 5.345], [4.747, 9.821, 10.317], [2.8, 4.302, 5.273], [1.184, 4.244, 7.347], [9.12, 1.34, 13.55], [6.427, 1.382, 10.686], [1.578, 6.263, 9.006], [2.141, 1.893, 9.289], [7.229, 1.049, 18.28], [4.706, 4.02, 8.963], [5.624, 5.166, 9.611], [3.598, 0.368, 7.558], [8.024, 10.09, 8.302], [2.098, 6.797, 10.451], [8.015, 6.141, 9.741], [4.524, 2.376, 5.869], [1.084, 0.961, 5.637], [5.212, 10.276, 5.553], [9.383, 9.387, 5.749], [9.077, 10.014, 11.149], [8.162, 4.684, 11.772], [3.888, 1.592, 11.394], [1.238, 4.073, 5.735], [2.177, 0.593, 8.347], [4.113, 4.438, 7.526], [4.54, 3.367, 15.732], [6.049, 7.687, 5.538], [3.595, 7.37, 10.295], [2.629, 0.649, 5.157], [8.161, 9.647, 9.856], [5.662, 8.766, 13.139], [6.734, 9.429, 7.539], [9.28, 9.691, 7.354], [1.032, 0.646, 7.225], [7.932, 3.386, 9.624], [2.144, 10.19, 12.26], [1.221, 8.035, 11.009], [10.432, 10.447, 5.056], [4.257, 4.004, 5.969], [8.682, 0.764, 12.084], [9.136, 2.994, 13.424], [1.463, 9.634, 10.88], [0.043, 10.366, 10.631], [0.467, 5.274, 8.367], [5.163, 0.564, 11.289], [9.048, 8.662, 12.051], [2.387, 9.361, 15.468], [6.55, 6.152, 5.852], [5.586, 9.715, 23.968], [8.052, 8.296, 22.625], [3.036, 9.838, 24.081], [6.578, 7.794, 18.213], [9.598, 7.336, 14.813], [0.255, 1.139, 22.023], [10.19, 6.194, 16.407], [10.559, 9.866, 24.124], [9.888, 1.292, 23.771], [6.946, 6.563, 20.539], [0.26, 8.068, 21.994], [2.659, 5.807, 14.091], [9.655, 4.629, 23.638], [2.122, 1.143, 18.487], [4.315, 8.42, 13.895], [8.868, 4.709, 19.806], [6.632, 5.088, 18.329], [0.305, 4.773, 21.961], [3.147, 6.496, 24.009], [8.076, 4.444, 22.454], [0.686, 1.187, 19.757], [0.651, 2.955, 23.918], [8.52, 6.321, 24.099], [6.807, 9.9, 22.398], [4.239, 2.912, 19.646], [4.139, 0.935, 14.393], [5.463, 4.86, 21.936], [0.363, 4.549, 19.825], [5.615, 1.24, 22.162], [5.462, 8.253, 19.904], [4.291, 8.178, 23.519], [1.981, 2.951, 22.392], [5.562, 1.218, 19.499], [2.804, 8.205, 22.105], [1.692, 9.902, 22.475], [5.701, 10.327, 12.643], [4.343, 0.992, 23.772], [8.254, 6.367, 18.881], [1.6, 6.387, 20.319], [9.713, 7.971, 23.676], [0.46, 6.381, 23.98], [3.937, 7.692, 17.108], [2.881, 4.743, 22.164], [4.785, 1.382, 17.586], [5.868, 1.682, 24.78], [3.164, 7.454, 15.189], [6.785, 9.982, 20.325], [8.738, 2.901, 24.48], [7.017, 6.27, 22.582], [5.313, 4.559, 19.899], [8.126, 0.811, 23.05], [9.863, 2.544, 18.954], [4.41, 4.879, 23.673], [2.479, 6.374, 18.338], [10.14, 10.098, 18.811], [5.459, 8.286, 21.889], [1.906, 8.372, 18.502], [3.567, 2.956, 23.842], [1.464, 2.934, 20.466], [4.366, 6.592, 19.571], [6.716, 3.005, 19.827], [5.639, 6.708, 23.956], [2.821, 1.087, 22.25], [1.774, 6.406, 22.411], [8.123, 3.311, 18.364], [1.644, 6.622, 16.466], [6.099, 4.234, 24.46], [0.312, 4.842, 14.862], [0.454, 8.248, 19.832], [5.848, 9.953, 16.105], [5.395, 6.327, 17.202], [6.928, 2.749, 23.54], [7.016, 8.237, 13.906], [1.533, 2.98, 11.632], [7.855, 5.308, 14.166], [1.178, 4.606, 13.14], [3.126, 2.932, 17.66], [6.425, 1.194, 16.032], [0.133, 0.933, 14.003], [2.598, 3.23, 13.863], [8.863, 8.2, 19.723], [2.22, 1.531, 16.001], [8.558, -0.175, 16.511], [7.247, 2.867, 16.46], [2.271, 0.723, 14.228], [8.882, 4.955, 17.217], [4.563, 4.272, 14.088], [10.46, 6.447, 18.631], [3.095, 9.951, 17.546], [1.661, 4.459, 18.282], [5.758, 7.874, 11.768], [6.459, 3.209, 13.532], [4.779, 5.092, 12.514], [8.896, 7.678, 17.195], [4.474, 9.863, 19.276], [8.316, 9.462, 18.116], [1.426, 9.91, 20.523], [7.865, 0.969, 14.503], [8.547, 7.064, 13.182], [10.132, 6.134, 12.563], [4.987, 6.134, 15.307]]}, "run_times": ["melt and quench of 2 cells with the learned potential PET-MAD, 64 runs (173 atoms): 2,969 to 5,810 s each on 4 vCPUs (AMD EPYC, Intel Xeon).", "r²SCAN relaxation in VASP, 127 runs (173 atoms): 1,730 to 6,597 s each on 16 vCPUs (AMD EPYC, Intel Xeon).", "HSE06 single point in VASP, 4 runs (173 atoms): 1,782 to 3,195 s each on 16 vCPUs (AMD EPYC, Intel Xeon).", "r²SCAN relaxation in VASP, with no result as it passed its time limit: 24,004 s on 16 vCPUs (Intel Xeon)."]}